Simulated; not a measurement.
{"formula": "K2NaNbSe4", "space_group": "I-42m", "property": "refractive index and optical absorption", "method": {"name": "r²SCAN+rVV10 by independent particles, moved to HSE06's gap, without excitons, local fields, phonons or spin–orbit coupling", "program": "dft", "known_error": "In our tests on 54 crystals with direct gaps over 1.2 eV, it missed the refractive index measured below the gap by 3% on average, while Abbe numbers were about a quarter too high, and absorption near the edge was often only half the measured."}, "notes": ["The onsets share the error of HSE06's gap. In our tests on 150 semiconductors to which it gave 1 to 4 eV, HSE06 missed the measured gap by 0.3 eV on average, and was up to about 1 eV too narrow in ionic ones.", "Coordinates of k are in the reciprocal axes of the conventional cell.", "The remaining notes are on the crystal's structure and ground state.", "The gap in r²SCAN+rVV10 is typically 20 to 30% too narrow, by our tests."], "caution": "Some of these results are doubtful; see the notes after them.", "values": {"refractive_index_at_long_wavelengths": 2.32, "electronic_permittivity": 5.36, "refractive_index_at_589_nm": 2.6, "refractive_index_at_589_nm_by_polarisation": {"across c": 2.61, "along c": 2.59}, "birefringence_at_long_wavelengths": 0.029, "birefringence_at_589_nm": 0.017, "abbe_number": null, "onset_of_direct_absorption_at_1_per_μm_eV": 2.31, "onset_above_band_gap_eV": 0.02, "onset_of_direct_absorption_at_10_per_μm_eV": 2.72, "direct_absorption_at_589_nm_per_μm": 0, "efficiency_of_an_ideal_solar_cell_0.5_μm_thick_by_direct_absorption_percent": 16.0}, "structure": {"cell": {"a": 7.996, "c": 7.262}, "sites": [["K", "4c", 0, 0.5, 0], ["Na", "2a", 0, 0, 0], ["Nb", "2b", 0, 0, 0.5], ["Se", "8i", 0.1721, 0.1721, 0.3029]], "relaxed_in": "r²SCAN+rVV10", "starting_structure": "a calculated one from the Alexandria database"}, "ground_state": {"method": "r²SCAN+rVV10", "program": "dft", "energy_above_hull_meV_per_atom": 17, "magnetic_order": "none"}, "notes_on_the_results": {"notes": ["Every transition is moved up by 0.51 eV, which makes the least direct gap 2.29 eV, as in HSE06. That is also its band gap.", "The transition across r²SCAN+rVV10's least direct gap, at the zone-boundary point k = (1, 0, 0), is allowed: its Kane energy 2|p|²/m is 1.42 eV, as a mean over polarisations (2.1 across c and 0.00 along c). That is summed over the 2 transitions within about 0.03 eV of the lowest.", "Some polarisation reaches 1 per μm at 2.30 eV, and at 2.52 eV all of them do, a spread of 0.23 eV. By axis, it is first reached at 2.30 eV across c and 2.52 eV along c.", "Up to 9 eV, the mean ε₂, smoothed by 0.1 eV, has peaks of 4.8 at 3.5 eV, 6.5 at 4.2 eV, 9.7 at 5.0 eV and 4.5 at 8.3 eV.", "The mean index rises by 0.3625 from 656 to 486 nm, for an Abbe number of 4.4, which doesn't count, since the crystal absorbs at or near those wavelengths.", "Sunlight (AM1.5G) offers 9.1 mA/cm² above the band gap of 2.29 eV, of which a film 500 nm thick on a mirror, with no reflection at its front, absorbs 8.7. With only the radiative loss of a perfect absorber with that gap, a film's efficiency would be 16.0%.", "Spin–orbit coupling, which is left out, narrows the band gap by 0.06 eV, and may move the onsets by as much."]}, "run_times": {"this_property": ["HSE06 single point with band energies (8 atoms, 45 k-points, bands at 3 k-points): 30 s on 16 vCPUs (Intel Xeon).", "r²SCAN+rVV10 single point with independent-particle optics (8 atoms, 72 k-points, 36-point k-mesh for the optics, 99 bands, k·p interpolation between the k-points): 23 s on 4 vCPUs (AMD EPYC).", "r²SCAN+rVV10 single point with independent-particle optics (8 atoms, 72 k-points, 1 k-point for the optics, 21 empty bands): 13 s on 4 vCPUs (AMD EPYC).", "Together these used 10 vCPU-minutes."]}}